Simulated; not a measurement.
{"formula": "Zr6Co2Au", "space_group": "Immm", "property": "magnetic ground state among collinear orders", "method": {"name": "r²SCAN", "program": "dft", "known_error": "On metals of V to Ni other than oxides and halides in our tests, it told rightly whether a magnet has a net moment or is an antiferromagnet in 82 of 96, made strong magnets' net moments 14% too large on average, and gave moments to 13 of 22 that have no magnetic order. Its competing phases and elements may have used any of our builds. Put on one zero, their energies agreed within 0.13 meV per atom in nine of ten, but about one magnetic run in fifty ended in another state."}, "notes": ["The moments are spins alone, and a site's is that within a sphere whose radius is about 0.4 of its atom's shortest bond.", "A label such as Zr1 counts that element's sites, in the structure's order.", "The values with spin–orbit coupling rest on a further run, with no atom moved and the spins started along c. All the others leave it out.", "r²SCAN puts the magnetic metals Cr, Fe and Co too low in energy beside many of their compounds, so one that has been made can seem unstable, most of all where that element is among its competing phases.", "Plain r²SCAN's moments in the antiferromagnetic metals that we tested were about right where the measured ones are large, but 1 to 2 μB too high where those are about 2 μB or less. Plain r²SCAN also gives moments, small or large, to many metals that have no magnetic order."], "caution": "Some of these results are doubtful; see the notes after them.", "structure": {"cell": {"a": 8.308, "b": 8.6, "c": 9.862}, "sites": [["Zr", "8l", 0, 0.3015, 0.2316], ["Zr", "8m", 0.1922, 0, 0.1709], ["Zr", "8n", 0.3025, 0.3123, 0], ["Co", "4g", 0, 0.158, 0], ["Co", "4i", 0, 0, 0.3723], ["Au", "2b", 0, 0.5, 0.5], ["Au", "2d", 0.5, 0, 0.5]], "relaxed_in": "r²SCAN", "starting_structure": "a calculated one from the Alexandria database"}, "values": {"magnetic_order": "antiferromagnetic", "kind_of_order_is_decided_in_this_method": true, "net_moment_μB_per_formula_unit": 0.0, "site_moments_μB": {"Zr1": [0.11, -0.11], "Zr2": [0.06, -0.06], "Co1": [0.3, -0.3], "Au2": [0.03, -0.03]}, "with_spin_orbit": {"sizes_of_spin_moments_μB": {"Co": {"from": 0.03, "to": 0.14}}}, "without_it_on_the_same_k_points": {"sizes_of_spin_moments_μB": {"Co": {"from": 0.02, "to": 0.27}}}, "list_of_orders": [{"order": "the ground state's order (spins opposed in none of the Co1–Co1 pairs at 2.72 Å and half at 6.64 Å)", "energy_meV_per_magnetic_atom": -5.5}, {"order": "spins opposed in all of the Co1–Co1 pairs at 2.72 Å and half at 6.64 Å", "energy_meV_per_magnetic_atom": -3.2}, {"order": "spins opposed in none of the Co1–Co1 pairs at 2.72 Å, all of the Co1–Co2 pairs at 3.92 Å and all of the Co1–Co1 pairs at 6.64 Å (0.3 μB on Co)", "energy_meV_per_magnetic_atom": -2.7}, {"order": "no moments", "energy_meV_per_magnetic_atom": 0}]}, "ground_state": {"method": "r²SCAN", "program": "dft", "energy_above_hull_meV_per_atom": 69}, "notes_on_the_results": {"notes": ["By their coarse meshes of k-points, the list's energies can be several meV off.", "Spins are parallel out to 5.88 Å, and opposed in half of the Co1–Co1 pairs at 6.64 Å and in half at 7.75 Å. The spins form alternating (101) layers, 6.4 Å apart. DFT often gives a metal weak moments that the real one lacks, so this one's may not be real.", "This is the lowest state found from 18 collinear starts. The list's distances and energies, per magnetic atom, are from rougher runs with fewer k-points, on the structure relaxed from parallel spins. With the full k-points, and relaxed only where that promised a gain, this state lies 5.5 meV per magnetic atom below the state without moments. Relaxing this order promised next to no gain, so its structure is the one to which the parallel start relaxed. The list leaves out further states, from −0.1 up. The atoms that count as magnetic here are half of the Co."]}}